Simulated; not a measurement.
{"formula": "Sc5IrAu2", "space_group": "Pbam", "property": "orbital make-up of the electronic states", "method": {"name": "r²SCAN, with Löwdin's projections of the states", "program": "our DFT code", "known_error": "In our tests on 61 crystals, our DFT code and VASP agreed within 0.05 eV on a centre and 1 point on a share nine times in ten, but another choice of orbitals often changes a share by 10 to 60% of itself, and typically moves a centre by 0.1 eV, or by 0.3 for an early metal's d and 0.7 for a metal's p."}, "notes": ["Our DFT code projects the states on free atoms' orbitals, made orthogonal by Löwdin's method, and our own script averages over energy, so counts and shares are approximate.", "A shell's centre is the mean energy of the middle 80% of its filled states, over all its element's atoms, and its marks are the means around their 10% and 90% points. Its count includes its share of the bonds, so a formally empty shell has one too.", "Energies are from the Fermi level, and states are counted down to −12 eV, or −17 for Sc 3d. A shell may have gaps between its marks, so its centre is a mean and needn't be a level. Weight in a distant band can pull a mark far out, and the centre too.", "Densities of states are of both spins, and are converged to about 5%, except beside narrow peaks and in dips. Those at the Fermi level are averaged over about 0.1 eV, so beside a steep edge they take in its tail.", "The rest of the states lies in shells that aren't named, such as most elements' outer s, or in no orbital, as between the atoms. Most metals' empty p shells aren't projected on, so their neighbours' counts and shares take in part of that weight.", "The d shell of Sc is wide enough to take in part of the neighbours' states, so its weight in the filled states and at the Fermi level can be too high.", "These states are calculated without spin–orbit coupling, which would split Au 5d and Ir 5d."], "structure": {"cell": {"a": 6.357, "b": 11.039, "c": 4.611}, "sites": [["Sc", "2a", 0, 0, 0], ["Sc", "4g", 0.147, 0.2858, 0], ["Sc", "4h", 0.1724, 0.5953, 0.5], ["Ir", "2c", 0, 0.5, 0], ["Au", "4h", 0.0878, 0.8479, 0.5]], "relaxed_in": "r²SCAN", "starting_structure": "a calculated one from the Alexandria database"}, "values": {"filled_shells": {"Sc 3d": {"electrons_per_atom": 1.9, "centre_eV": -1.95, "lower_mark_eV": -5.0, "upper_mark_eV": -0.2}, "Ir 5d": {"electrons_per_atom": 8.1, "centre_eV": -3.03, "lower_mark_eV": -3.5, "upper_mark_eV": -2.4}, "Au 5d": {"electrons_per_atom": 9.5, "centre_eV": -5.23, "lower_mark_eV": -5.6, "upper_mark_eV": -4.6}}, "states_at_the_fermi_level_per_eV_per_atom": 0.76, "mean_states_per_eV_per_atom_in_ranges_from_the_fermi_level": {"−1.5 to 0 eV": 0.62, "−0.3 to 0 eV": 0.8, "0 to 0.3 eV": 0.7, "0 to 1.5 eV": 1.05}, "shares_at_the_fermi_level_percent": {"Sc 3d": 70, "Au 5d": 3, "Ir 5d": 2, "the rest": 25}, "states_at_the_fermi_level_per_eV_per_atom_of_its_element": {"Sc 3d": 0.85, "Ir 5d": 0.11, "Au 5d": 0.085}}, "ground_state": {"method": "r²SCAN", "program": "our DFT code", "energy_above_hull_meV_per_atom": 19, "magnetic_order": "none"}, "notes_on_the_results": {"notes": ["Within 1.5 eV of the Fermi level the density of states, per eV and atom and averaged over about 0.1 eV, is highest (1.62) at +0.85 eV. Within 1.5 eV of the Fermi level it is lowest (0.33) at the lower end of that range."]}, "run_times": {"this_property": ["Our DFT code, r²SCAN single point with density of states (16 atoms, 192 k-points, 924-point k-mesh for the density of states): 44 s on 16 vCPUs (AMD EPYC)."]}}